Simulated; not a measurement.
{"formula": "Rb2GaAs2", "space_group": "P2_1/c", "property": "effective masses", "method": {"name": "r²SCAN+rVV10 without spin–orbit coupling or phonons, as the bare bands' conductivity masses, averaged over each edge's carriers at 300 K", "program": "The DFT code and BoltzTraP2 26.3.1", "known_error": "In our tests against HSE06 with spin–orbit coupling, r²SCAN's mean masses were 8% off for the electrons of 12 semiconductors and 13% off for the holes of nine, which were mostly too light."}, "notes": ["A carrier's mass is the harmonic mean over directions.", "The distance to the next band is the least at one k-point, among the states within 0.1 eV of the edge.", "Coordinates of k are in the reciprocal axes of the conventional cell.", "The remaining notes are on the crystal's structure and ground state.", "The gap in r²SCAN+rVV10 is typically 20 to 30% too narrow, by our tests."], "values": {"electron_mass_mₑ": 0.79, "electron_masses_by_direction_mₑ": {"at 3° from c": 0.54, "at 3° from the normal to the bc plane": 0.84, "along b": 1.3}, "electron_density_of_states_mass_mₑ": 0.98, "effective_density_of_conduction_states_at_300_K_per_cm3": 2.4e+19, "conduction_bottom_at": "Γ", "distance_to_the_next_conduction_band_eV": 0.01, "hole_mass_mₑ": 1.7, "hole_masses_by_direction_mₑ": {"along b": 0.86, "at 12° from the normal to the bc plane": 2.1, "at 12° from c": 10}, "hole_density_of_states_mass_mₑ": 2.4, "effective_density_of_valence_states_at_300_K_per_cm3": 9.6e+19, "valence_top_at": "zone-boundary point k = (0.5, 0, 0)", "distance_to_the_next_valence_band_eV": 0.0}, "structure": {"cell": {"a": 8.946, "b": 14.69, "c": 11.629, "beta": 118.32}, "sites": [["Rb", "4e", 0.0005, 0.1139, 0.4322], ["Rb", "4e", 0.0817, 0.1349, 0.9049], ["Rb", "4e", 0.2837, 0.6098, 0.4728], ["Rb", "4e", 0.475, 0.6282, 0.9613], ["Ga", "4e", 0.3626, 0.2136, 0.7466], ["Ga", "4e", 0.4995, 0.5607, 0.2586], ["As", "4e", 0.1281, 0.1954, 0.2149], ["As", "4e", 0.2253, 0.0388, 0.2211], ["As", "4e", 0.3005, 0.0536, 0.7456], ["As", "4e", 0.3864, 0.7126, 0.2264]], "relaxed_in": "r²SCAN+rVV10", "starting_structure": "a measured one from the Crystallography Open Database"}, "ground_state": {"method": "r²SCAN+rVV10", "program": "dft", "energy_above_hull_meV_per_atom": 0, "magnetic_order": "none"}, "run_times": {"this_property": ["r²SCAN+rVV10 single point with band energies, 7 runs (40 atoms, 8 k-points): from 24 s (bands at 1 k-point) to 5.8 min (bands at 320 k-points) on 16 vCPUs (Intel Xeon), summing to 22 min.", "BoltzTraP2, band interpolation and Boltzmann transport (40 atoms, 8 bands, 503 irreducible k-points): 6 s on 4 vCPUs (Intel Xeon).", "Together these used 5.9 vCPU-hours."]}}